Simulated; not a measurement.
{"material": "AlN with Ca on 16.7% of the cation sites and V on 8.33% of the cation sites, stress-free", "series": ["AlN with 8 X on cation sites and 4 V on cation sites, in a cell of 48 formula units, stress-free: the element X changes", "AlN with 8 Ca on cation sites and 4 X on cation sites, in a cell of 48 formula units, stress-free: the element X changes", "AlN with 2n Ca on cation sites and n V on cation sites, in a cell of 48 formula units, stress-free: the number n changes"], "method": "Plane-wave PAW DFT in our DFT code, with static nuclei, in a neutral periodic cell of 48 formula units, Al36Ca8V4N48. Structures were searched with the learned potential PET-MAD, which also proposed the steps, and relaxed on r²SCAN+rVV10's forces at the k-point (¼, ¼, ¼). Values in r²SCAN, PBEsol and LDA are each relaxed again in that functional, on its own lattice, and HSE06's are single points on the r²SCAN+rVV10 structures. Energies, gaps and charges are taken on four k-points that include Γ, after a search for lower electronic states, which also tries spin in the main method, and in the others if the gap is narrow. A gap is between the last filled and the first empty level there, a defect's included. The smooth cutoff is centred at 570 eV, or 510 eV in HSE06. The cell's size and c/a are free, and it keeps its hexagonal or cubic shape. The cations are in one fixed quasi-random arrangement. Coordinations are Hoppe's effective ones, with their weighted bond lengths. The layered structure is the wurtzite's own cell, relaxed with each column's mean buckling held at zero, so it needn't be a minimum. Rock salt and zinc blende have a quasi-random arrangement of their own. Two cells' levels are lined up by the mean electrostatic potential at their N atoms. There is no vibrational, surface or interface energy.", "known_errors": ["The checks against measurements give mean differences, for r²SCAN+rVV10 unless another method is named. Our marks were set beforehand. A value's is in brackets, and changes between compositions or stresses have to be within 50% of their size, with 80% going the right way.", "The lattice constant a, against AlScN and GaScN films: 0.8% off on 13 values (mark 1%); the changes are 31% off; 9 of 9 go the right way. This met our marks.", "The ratio c/a, against AlScN, AlBN, GaScN and ZnMgO films: 0.9% off on 20 values (mark 1.5%); the changes are 33% off; 12 of 12 go the right way. This met our marks.", "The HSE06 gap, against AlScN, AlBN, AlYN and ZnMgO films: 12% off on 13 values (mark 10%); the changes are 39% off; 7 of 8 go the right way. This missed our marks.", "The dopant's share past which rock salt is lower than wurtzite, against where it first appears in films: 33% off on 4 values (mark 25%). This missed our marks. It's 49% against 35 to 40% in AlScN, 37% against 58% in ZnMgO, and 19% against 30% in AlCrN.", "Other dopants weren't checked, nor the effects of vacancies or strain.", "VASP's r²SCAN+rVV10 differs by 1% on 7 energies (of 339 meV per formula unit on average).", "In undoped crystals, on 33 energies (of 350 meV per formula unit on average), the differences from the RPA are 3% for r²SCAN+rVV10, 5% for r²SCAN, 9% for PBEsol, 6% for LDA and 4% for HSE06.", "A doped cell's stress-free phases are searched twice, the second time harder. So a lower form may remain.", "Another quasi-random arrangement of the dopants changed 36 energies between phases by 5% on average, and 27 meV per formula unit at most."], "doubts": ["Some of these results are doubtful; see the notes after them."], "energy_over_the_wurtzite_phase_meV_per_formula_unit": {"layered hexagonal (held flat)": {"r²SCAN+rVV10": 228.3, "r²SCAN": 239.5, "PBEsol": 181.2, "LDA": 172.5, "HSE06": 238.5, "methods_agree_on_the_sign": "yes"}, "rock salt": {"r²SCAN+rVV10": 283.0, "r²SCAN": 323.5, "PBEsol": 197.3, "LDA": 178.9, "HSE06": 300.4, "methods_agree_on_the_sign": "yes"}, "zinc blende": {"r²SCAN+rVV10": 110.1, "r²SCAN": 110.2, "PBEsol": 103.4, "LDA": 106.0, "HSE06": 116.2, "methods_agree_on_the_sign": "yes"}}, "lowest_of_these": {"r²SCAN+rVV10": "wurtzite", "r²SCAN": "wurtzite", "PBEsol": "wurtzite", "LDA": "wurtzite", "HSE06": "wurtzite"}, "changes": {"from": "AlN, stress-free", "the layered hexagonal (held flat) phase's energy over the wurtzite phase's, in meV per formula unit": {"r²SCAN+rVV10": 10.9, "r²SCAN": 12.1, "PBEsol": -3.5, "LDA": -8.7, "HSE06": 22.6, "methods_agree_on_the_sign": "no"}, "the rock salt phase's energy over the wurtzite phase's, in meV per formula unit": {"r²SCAN+rVV10": -17.9, "r²SCAN": -18.7, "PBEsol": -11.4, "LDA": -15.1, "HSE06": 10.0, "methods_agree_on_the_sign": "no"}, "the zinc blende phase's energy over the wurtzite phase's, in meV per formula unit": {"r²SCAN+rVV10": 62.2, "r²SCAN": 61.9, "PBEsol": 58.9, "LDA": 60.9, "HSE06": 63.9, "methods_agree_on_the_sign": "yes"}, "the wurtzite phase's gap, in eV": {"r²SCAN+rVV10": -4.11, "r²SCAN": -4.11, "PBEsol": -3.47, "LDA": -3.81, "HSE06": -3.92, "methods_agree_on_the_sign": "yes"}, "the wurtzite phase's last filled and first empty levels, in eV": {"HSE06": [1.2, -2.72]}}, "phases": {"wurtzite": {"search": "PET-MAD relaxed 51 starts, of which 51 kept this phase, and r²SCAN+rVV10 refined 2.", "r²SCAN+rVV10": {"a_A": 3.218, "c_A": 5.097, "c_over_a": 1.584, "mean_u": 0.3841, "least_and_most_buckling_of_a_column_A": [0.19, 0.79], "volume_per_cation_site_A3": 22.85, "by_element": {"Al": {"coordination": 3.9, "bond_A": 1.9, "bader_charge_e": 2.49}, "Ca": {"coordination": 4.0, "bond_A": 2.246, "bader_charge_e": 1.43}, "V": {"coordination": 3.7, "bond_A": 1.82, "bader_charge_e": 1.97}, "N": {"coordination": 3.5, "bond_A": 1.901, "bader_charge_e": -2.27}}}, "r²SCAN": {"a_A": 3.222, "c_A": 5.108}, "PBEsol": {"a_A": 3.225, "c_A": 5.093}, "LDA": {"a_A": 3.198, "c_A": 5.047}, "gap_eV": {"r²SCAN+rVV10": 0.78, "r²SCAN": 0.79, "PBEsol": 0.64, "LDA": 0.61, "HSE06": 1.71}}, "layered hexagonal (held flat)": {"r²SCAN+rVV10": {"a_A": 3.408, "c_A": 4.286, "c_over_a": 1.258, "mean_u": 0.5, "least_and_most_buckling_of_a_column_A": [0.0, 0.0], "volume_per_cation_site_A3": 21.55, "by_element": {"Al": {"coordination": 4.4, "bond_A": 1.964, "bader_charge_e": 2.5}, "Ca": {"coordination": 4.9, "bond_A": 2.221, "bader_charge_e": 1.39}, "V": {"coordination": 4.0, "bond_A": 1.886, "bader_charge_e": 1.98}, "N": {"coordination": 4.1, "bond_A": 1.972, "bader_charge_e": -2.27}}}, "r²SCAN": {"a_A": 3.412, "c_A": 4.295}, "PBEsol": {"a_A": 3.417, "c_A": 4.276}, "LDA": {"a_A": 3.389, "c_A": 4.233}, "gap_eV": {"r²SCAN+rVV10": 0.24, "r²SCAN": 0.24, "PBEsol": 0.16, "LDA": 0.15, "HSE06": 0.95}, "last_filled_and_first_empty_levels'_shifts_from_the_wurtzite_phase_eV": {"HSE06": [0.29, -0.47]}}, "rock salt": {"search": "PET-MAD relaxed 59 starts, of which 59 kept this phase, and r²SCAN+rVV10 refined 6.", "r²SCAN+rVV10": {"a_A": 4.222, "volume_per_cation_site_A3": 18.82, "by_element": {"Al": {"coordination": 5.2, "bond_A": 2.026, "bader_charge_e": 2.52}, "V": {"coordination": 4.4, "bond_A": 1.916, "bader_charge_e": 2.01}, "Ca": {"coordination": 5.8, "bond_A": 2.286, "bader_charge_e": 1.4}, "N": {"coordination": 4.9, "bond_A": 2.033, "bader_charge_e": -2.29}}}, "r²SCAN": {"a_A": 4.233}, "PBEsol": {"a_A": 4.219}, "LDA": {"a_A": 4.18}, "gap_eV": {"r²SCAN+rVV10": 1.11, "r²SCAN": 1.18, "PBEsol": 0.88, "LDA": 0.81, "HSE06": 1.93}, "last_filled_and_first_empty_levels'_shifts_from_the_wurtzite_phase_eV": {"HSE06": [-0.16, 0.06]}}, "zinc blende": {"search": "PET-MAD relaxed 51 starts, of which 51 kept this phase, and r²SCAN+rVV10 refined 2.", "r²SCAN+rVV10": {"a_A": 4.511, "volume_per_cation_site_A3": 22.94, "by_element": {"Al": {"coordination": 3.9, "bond_A": 1.9, "bader_charge_e": 2.48}, "V": {"coordination": 3.8, "bond_A": 1.826, "bader_charge_e": 1.96}, "Ca": {"coordination": 3.9, "bond_A": 2.254, "bader_charge_e": 1.42}, "N": {"coordination": 3.4, "bond_A": 1.899, "bader_charge_e": -2.26}}}, "r²SCAN": {"a_A": 4.518}, "PBEsol": {"a_A": 4.516}, "LDA": {"a_A": 4.478}, "gap_eV": {"r²SCAN+rVV10": 0.02, "r²SCAN": 0.01, "PBEsol": 0.01, "LDA": 0.01, "HSE06": 0.62}, "last_filled_and_first_empty_levels'_shifts_from_the_wurtzite_phase_eV": {"HSE06": [0.61, -0.48]}}}, "r²SCAN+rVV10_structure_of_the_wurtzite_phase": {"cell_A": [[9.654, 0.0, 0.0], [0.0, 11.147, 0.0], [0.0, 0.0, 10.194]], "fractional_positions": {"Al": "0.9989 0.0024 0.9961; 0.1548 0.2568 0.9932; 0.9984 0.1575 0.2441; 0.1566 0.4147 0.2459; 0.9936 0.9992 0.5005; 0.1501 0.2541 0.4917; 0.9957 0.1668 0.7494; 0.1551 0.4179 0.7571; 0.9966 0.5027 0.9963; 0.0049 0.6613 0.2596; 0.1643 0.9219 0.2642; 0.9904 0.4933 0.5048; 0.1567 0.7526 0.5027; 0.9913 0.6613 0.7471; 0.1590 0.9260 0.7545; 0.3314 0.1761 0.2650; 0.5052 0.4169 0.2593; 0.5075 0.2496 0.4815; 0.3301 0.5016 0.0083; 0.5061 0.7446 0.9896; 0.5047 0.9213 0.2668; 0.5101 0.7488 0.5004; 0.5035 0.9139 0.7493; 0.8318 0.2462 0.9934; 0.6726 0.1565 0.2622; 0.6764 0.9935 0.5023; 0.8356 0.2481 0.5023; 0.6743 0.1602 0.7385; 0.8365 0.4153 0.7505; 0.6709 0.5097 0.9974; 0.8359 0.7472 0.9903; 0.8353 0.9194 0.2568; 0.6793 0.4943 0.5097; 0.8403 0.7523 0.4999; 0.6772 0.6672 0.7516; 0.8405 0.9141 0.7497", "Ca": "0.1564 0.7526 0.9949; 0.3357 0.0139 0.9978; 0.5008 0.2515 0.0102; 0.3345 0.0044 0.4883; 0.5019 0.4097 0.7587; 0.3233 0.4887 0.4873; 0.6741 0.0000 0.9945; 0.8377 0.4091 0.2423", "V": "0.3283 0.1692 0.7316; 0.3343 0.6742 0.2586; 0.3328 0.6680 0.7522; 0.6689 0.6735 0.2516", "N": "0.0029 0.9921 0.1890; 0.1680 0.2487 0.1811; 0.9962 0.1601 0.4346; 0.1264 0.4061 0.4233; 0.9976 0.0046 0.6863; 0.1586 0.2569 0.6823; 0.9986 0.1707 0.9366; 0.1648 0.4218 0.9438; 0.0241 0.5173 0.1760; 0.1782 0.7485 0.2207; 0.9988 0.6602 0.4465; 0.1380 0.9050 0.4433; 0.0009 0.4981 0.6924; 0.1670 0.7515 0.6976; 0.9735 0.6514 0.9254; 0.1506 0.9342 0.9294; 0.3348 0.0041 0.2356; 0.5068 0.2492 0.2305; 0.3244 0.2040 0.4437; 0.5304 0.4138 0.4423; 0.3321 0.0040 0.7140; 0.4955 0.2197 0.6729; 0.3101 0.1992 0.8971; 0.5010 0.4439 0.9801; 0.3309 0.5094 0.2132; 0.4972 0.7513 0.1926; 0.3358 0.6911 0.4328; 0.5285 0.9009 0.4469; 0.3050 0.5218 0.7074; 0.5004 0.7386 0.6859; 0.3497 0.6552 0.9276; 0.4967 0.8913 0.9246; 0.6669 0.9933 0.2171; 0.8315 0.2171 0.1779; 0.6746 0.1591 0.4502; 0.8327 0.4116 0.4620; 0.6720 0.9918 0.6922; 0.8376 0.2503 0.6877; 0.6817 0.1831 0.9124; 0.8321 0.4164 0.9511; 0.6506 0.5293 0.1934; 0.8346 0.7458 0.1946; 0.6734 0.6625 0.4319; 0.8374 0.9121 0.4427; 0.6895 0.5120 0.6924; 0.8347 0.7516 0.6841; 0.6710 0.6697 0.9404; 0.8594 0.9013 0.9322"}}, "notes_on_the_results": {"doubts": ["In r²SCAN+rVV10 the zinc blende phase has almost no gap, for which these k-points are few."]}, "run_times": ["one phase's search with PET-MAD, and its r²SCAN+rVV10 relaxations in our DFT code, 6 runs (96 atoms): 140 to 540 s each on 8 vCPUs (AMD EPYC, Intel Xeon).", "one route's r²SCAN+rVV10 relaxations and elastic bands in our DFT code, with starts and steps from PET-MAD (96 atoms): 816 s on 8 vCPUs (AMD EPYC).", "r²SCAN+rVV10 single points in our DFT code, with a search for lower electronic states and Bader charges (96 atoms): 1,425 s on 8 vCPUs (AMD EPYC).", "the phases, bands and saddle relaxed again in r²SCAN, in our DFT code, with steps from PET-MAD (96 atoms): 983 s on 8 vCPUs (Intel Xeon).", "r²SCAN single points in our DFT code, with a search for lower electronic states (96 atoms): 2,135 s on 8 vCPUs (Intel Xeon).", "the phases, bands and saddle relaxed again in PBEsol, in our DFT code, with steps from PET-MAD (96 atoms): 758 s on 8 vCPUs (Intel Xeon).", "PBEsol single points in our DFT code, with a search for lower electronic states (96 atoms): 722 s on 8 vCPUs (AMD EPYC).", "the phases, bands and saddle relaxed again in LDA, in our DFT code, with steps from PET-MAD (96 atoms): 1,197 s on 8 vCPUs (Intel Xeon).", "LDA single points in our DFT code, with a search for lower electronic states (96 atoms): 1,042 s on 8 vCPUs (Intel Xeon).", "HSE06 single points in our DFT code, with a search for lower electronic states (96 atoms): 5,437 s on 16 vCPUs (AMD EPYC)."]}